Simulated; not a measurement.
{"formula": "CaPt3AuB", "space_group": "P6/mmm", "property": "electric field gradients and quadrupole couplings", "method": {"name": "r²SCAN", "program": "dft", "known_error": "These runs use's own PAW data, which differ from the ground state's."}, "notes": ["The gradients are for atoms at rest. Vzz is the tensor's principal value of largest size. A coupling is the size of eQVzz/h, for the isotope's tabulated quadrupole moment Q (Stone, IAEA, INDC(NDS)-0833, 2021). A site's number counts its element's sites in the structure's order.", "Spin–orbit coupling is left out, which can move the gradients at and beside Pt and Au. In our tests it moved some heavy elements' by next to nothing, and Bi's in Bi₂Se₃ by over half.", "We haven't compared a gradient at Pt with measurement, so the known error doesn't cover it."], "caution": "Some of these results are doubtful; see the notes after them.", "values": {"sites": {"Ca1": {"Vzz_1e21_V_per_m2": 2.37, "asymmetry": 0.0, "isotope": "43Ca", "quadrupole_coupling_size_MHz": 2.34, "highest_NQR_line_MHz": 0.501}, "Ca2": {"Vzz_1e21_V_per_m2": 2.06, "asymmetry": 0.0, "isotope": "43Ca", "quadrupole_coupling_size_MHz": 2.03, "highest_NQR_line_MHz": 0.435}, "Pt": {"Vzz_1e21_V_per_m2": -21.4, "asymmetry": 0.52}, "Au": {"Vzz_1e21_V_per_m2": -28.1, "asymmetry": 0.0, "Vzz_axis": "along c", "isotope": "197Au", "quadrupole_coupling_size_MHz": 371, "highest_NQR_line_MHz": 186}, "B": {"Vzz_1e21_V_per_m2": -0.35, "asymmetry": 0.0, "isotope": "11B", "quadrupole_coupling_size_MHz": 0.342, "highest_NQR_line_MHz": 0.171}}}, "structure": {"cell": {"a": 5.519, "c": 7.57}, "sites": [["Ca", "1a", 0, 0, 0], ["Ca", "1b", 0, 0, 0.5], ["Pt", "6i", 0.5, 0, 0.306], ["Au", "2c", "1/3", "2/3", 0], ["B", "2d", "1/3", "2/3", 0.5]], "relaxed_in": "r²SCAN", "starting_structure": "a calculated one, made by putting other elements into a structure from the Materials Project or the Crystallography Open Database and relaxing it with the learned potential PET-OMat"}, "ground_state": {"method": "r²SCAN", "program": "dft", "energy_above_hull_meV_per_atom": 0, "magnetic_order": "none"}, "notes_on_the_results": {"notes": ["By Löwdin's projections in the DFT code, Au's d orbitals hold 9.69 electrons, and dxy + dx²−y² − (dxz + dyz)/2 − dz² is +0.07, with z along the axis of Vzz. These counts move charge from anions to cations, so they compare only between sites with like neighbours, and to about 0.03 electron. A positive imbalance makes Vzz more positive, but uneven p orbitals, which aren't counted, often outweigh it.", "The gradient at Pt is what is left of large parts that cancel.", "The gradient at Au is less sure than the known error says. Those of linear gold(I) were 11 to 38% too small, and those of square-planar gold(III) up to 1.9 mm/s off, most of all where the measured one is near zero.", "At Ca1, Ca2, Pt and B, a coarser mesh of k-points may change the gradient by up to a quarter, or by 0.04 × 10²¹ V/m² where it is small."]}, "run_times": {"this_property": ["r²SCAN single point with electric field gradients (12 atoms, 1,296 k-points): 55 s on 4 vCPUs (Intel Xeon).", "r²SCAN single point with electric field gradients on a coarser k-mesh as a check (12 atoms, 567 k-points): 17 s on 4 vCPUs (Intel Xeon).", "r²SCAN single point (12 atoms, 567 k-points): 22 s on 4 vCPUs (AMD EPYC).", "Together these used 6.3 vCPU-minutes."]}}